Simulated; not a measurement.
{"formula": "Ba4SrIn", "space_group": "P4/mmm", "property": "plasma frequency and Fermi velocity", "method": {"name": "r²SCAN", "program": "The DFT code and BoltzTraP2 26.3.1", "known_error": "In our tests on 28 metals, its plasma frequencies missed the measured ones by 13% in the median and were mostly too high, most of all in the magnets Fe and FeSn, at 1.7 and 2.6 times the measured."}, "notes": ["BoltzTraP2 interpolated the bands from 273 irreducible k-points. The sums over the Fermi surface are at 300 K, without spin–orbit coupling. The plasma frequency is Drude's, unscreened. All electrons are taken to have one mean free path λ, which isn't calculated. Correlations that make electrons heavier are left out.", "These are the figures of the magnetic order that is given, and can change much with that order."], "caution": "Some of these results are doubtful; see the notes after them.", "values": {"plasma_frequency_eV": 1.66, "rms_fermi_velocity_1e5_m_per_s": 3.87, "resistivity_times_mean_free_path_1e-16_ohm_m2": 79.0, "lowest_plasma_frequency_eV": 0.07, "highest_plasma_frequency_eV": 2.03, "resistivity_times_mean_free_path_along_best_axis_1e-16_ohm_m2": 52.7, "resistivity_times_mean_free_path_along_worst_axis_1e-16_ohm_m2": null}, "structure": {"cell": {"a": 4.247, "c": 18.676}, "sites": [["Ba", "2g", 0, 0, 0.3894], ["Ba", "2h", 0.5, 0.5, 0.1851], ["Sr", "1a", 0, 0, 0], ["In", "1d", 0.5, 0.5, 0.5]], "relaxed_in": "r²SCAN", "starting_structure": "a calculated one from the Alexandria database"}, "ground_state": {"method": "r²SCAN", "program": "dft", "energy_above_hull_meV_per_atom": 32, "magnetic_order": "antiferromagnetic"}, "notes_on_the_results": {"notes": ["The plasma frequency is 2.03 eV in the ab plane and 0.07 along c, with a root mean square of 1.66. On their own k-mesh, these sums have 0.39 states per eV and atom at the Fermi level.", "The resistivity times λ is 52.7 × 10⁻¹⁶ Ω m² in the ab plane and 18000 along c, with a harmonic mean of 79.0. A product of over 999 isn't given as a value, since it is only rough, and the k-mesh's noise can make it far too low.", "A plasma frequency under 0.2 eV may be mostly the k-mesh's noise.", "The remaining notes are on the crystal's structure and ground state.", "DFT often gives a metal weak moments that the real one lacks, so this one's may not be real."]}, "run_times": {"this_property": ["r²SCAN single point with band energies, 7 runs (12 atoms, 128 k-points, spin-polarised): from 23 s (bands at 25 k-points) to 91 s (bands at 320 k-points) on 16 vCPUs (AMD EPYC), summing to 6.7 min.", "BoltzTraP2, band interpolation and Boltzmann transport, 4 runs (12 atoms, 26 bands): from 3 s (25 irreducible k-points) to 5 s (108 irreducible k-points) on 4 vCPUs (AMD EPYC), summing to 16 s.", "Together these used 1.8 vCPU-hours."]}}